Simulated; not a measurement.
{"formula": "ZnRhF5", "space_group": "C2/c", "property": "effective masses", "method": {"name": "r²SCAN without spin–orbit coupling or phonons, as the bare bands' conductivity masses, averaged over each edge's carriers at 300 K", "program": "The DFT code and BoltzTraP2 26.3.1"}, "notes": ["A carrier's mass is the harmonic mean over directions.", "The distance to the next band is the least at one k-point, among the states within 0.1 eV of the edge.", "Coordinates of k are in the reciprocal axes of the conventional cell.", "The remaining notes are on the crystal's structure and ground state.", "In our tests on compounds of Rh, Ir, Pd, Pt or Au with oxygen or a halogen, the gap in r²SCAN was typically 30 to 50% narrower than HSE06's, which may itself be too wide."], "caution": "Some of these results are doubtful; see the notes after them.", "structure": {"cell": {"a": 8.333, "b": 6.293, "c": 7.351, "beta": 114.21}, "sites": [["Zn", "4e", 0, 0.4811, 0.25], ["Rh", "4a", 0, 0, 0], ["F", "4e", 0, 0.1179, 0.25], ["F", "8f", -0.035, 0.3059, 0.5337], ["F", "8f", 0.2482, 0.5662, 0.8546]], "relaxed_in": "r²SCAN", "starting_structure": "a calculated one from the Alexandria database"}, "values": {"electron_mass_mₑ": 1.4, "electron_masses_by_direction_mₑ": {"at 2° from c": 0.67, "at 2° from the normal to the bc plane": 1.9, "along b": 4.8}, "electron_density_of_states_mass_mₑ": 1.6, "effective_density_of_conduction_states_at_300_K_per_cm3": 5e+19, "conduction_bottom_at": "zone-boundary point k = (1, 0, 0)", "distance_to_the_next_conduction_band_eV": 0.56, "hole_mass_mₑ": 4.9, "hole_masses_by_direction_mₑ": {"along c": 1.9, "normal to the bc plane": 20, "along b": 23}, "hole_density_of_states_mass_mₑ": 7.9, "effective_density_of_valence_states_at_300_K_per_cm3": 5.6e+20, "valence_top_at": "zone-boundary point k = (1, 0, 0)", "distance_to_the_next_valence_band_eV": 0.11}, "ground_state": {"method": "r²SCAN", "program": "dft", "energy_above_hull_meV_per_atom": 71, "magnetic_order": "none"}, "notes_on_the_results": {"notes": ["The gap of these bands, 1.37 eV, is well under HSE06's with spin–orbit coupling, 3.22, but HSE06 can overstate the gaps of such compounds, so either may be the nearer.", "The remaining notes are on the crystal's structure and ground state.", "The crystal's relaxation moved far from the starting structure."], "on_the_method": {"known_error": "We have no test on bands as narrow as its holes', whose masses depend strongly on the functional, and whose real carriers often hop as small polarons."}}, "run_times": {"this_property": ["r²SCAN single point with band energies, 5 runs (14 atoms, 63 k-points): from 7 s (bands at 86 k-points) to 19 s (bands at 320 k-points) on 16 vCPUs (AMD EPYC), summing to 65 s.", "BoltzTraP2, band interpolation and Boltzmann transport (14 atoms, 5 bands, 605 irreducible k-points): 9 s on 4 vCPUs (AMD EPYC).", "Together these used 18 vCPU-minutes."]}}